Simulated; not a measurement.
{"formula": "SrGa2O4", "space_group": "P2_1", "property": "Raman spectrum", "method": {"name": "harmonic modes at Γ, from force constants, Born charges and Raman tensors by perturbation theory in r²SCAN, with Placzek's formula for a powder's areas at 532 nm and 300 K, off resonance", "program": "The DFT code, with our own scripts for the modes, their symmetries and their areas", "known_error": "In our tests on 40 insulators, half of 110 measured Raman lines were met within 1.4%, and nine in ten within 7%; the line of largest area was the one that is measured strongest in 8 of 10 crystals (whose spectra we took from memory), and no efficiency was set against a measured one."}, "notes": ["Strongest means of largest area. Widths aren't calculated, and a narrow line may stand taller.", "Only a few kinds of bond are examined in naming a mode's motion, so it may also stretch others.", "Stability away from Γ wasn't calculated.", "The remaining notes are on the crystal's structure and ground state.", "The gap in r²SCAN is typically 20 to 30% too narrow, by our tests."], "caution": "Some of these results are doubtful; see the notes after them.", "values": {"lines_allowed_by_symmetry": 81, "strongest_line_cm-1": 487, "strongest_line_percent_of_area": 19, "strongest_line_efficiency_1e-9_per_cm_per_sr": 42, "total_efficiency_1e-9_per_cm_per_sr": 220, "lines": [{"frequency_cm-1": 66, "symmetry": "B", "area_percent_of_strongest": 5, "kinetic_energy_and_motion": "Sr 45%, O 32%, Ga 24%"}, {"frequency_cm-1": 70, "symmetry": "A", "area_percent_of_strongest": 15, "kinetic_energy_and_motion": "Ga 39%, O 31%, Sr 30%"}, {"frequency_cm-1": 89, "symmetry": "A", "area_percent_of_strongest": 17, "kinetic_energy_and_motion": "Ga 43%, Sr 32%, O 25%"}, {"frequency_cm-1": 92, "symmetry": "A", "area_percent_of_strongest": 14, "kinetic_energy_and_motion": "Sr 61%, Ga 25%"}, {"frequency_cm-1": 93, "symmetry": "B", "area_percent_of_strongest": 3, "kinetic_energy_and_motion": "Ga 54%, O 38%"}, {"frequency_cm-1": 98, "symmetry": "B", "area_percent_of_strongest": 3, "kinetic_energy_and_motion": "Sr 47%, Ga 34%, O 18%"}, {"frequency_cm-1": 98, "symmetry": "A", "area_percent_of_strongest": 6, "kinetic_energy_and_motion": "Ga 45%, O 29%, Sr 26%"}, {"frequency_cm-1": 107, "symmetry": "A", "area_percent_of_strongest": 7, "kinetic_energy_and_motion": "Sr 65%, O 18%, Ga 16%"}, {"frequency_cm-1": 109, "symmetry": "B", "area_percent_of_strongest": 3, "kinetic_energy_and_motion": "Sr 79%"}, {"frequency_cm-1": 113, "symmetry": "A", "area_percent_of_strongest": 3, "kinetic_energy_and_motion": "Sr 62%, Ga 21%, O 17%"}, {"frequency_cm-1": 114, "symmetry": "A", "area_percent_of_strongest": 5, "kinetic_energy_and_motion": "Sr 48%, Ga 31%, O 21%"}, {"frequency_cm-1": 118, "symmetry": "B", "area_percent_of_strongest": "<1", "kinetic_energy_and_motion": "Ga 55%, O 33%"}, {"frequency_cm-1": 123, "symmetry": "B", "area_percent_of_strongest": "<1", "kinetic_energy_and_motion": "Sr 67%, O 18%"}, {"frequency_cm-1": 129, "symmetry": "A", "area_percent_of_strongest": 6, "kinetic_energy_and_motion": "Sr 57%, O 22%, Ga 21%"}, {"frequency_cm-1": 133, "symmetry": "A", "area_percent_of_strongest": 12, "kinetic_energy_and_motion": "Ga 53%, Sr 24%, O 23%"}, {"frequency_cm-1": 136, "symmetry": "B", "area_percent_of_strongest": 2, "kinetic_energy_and_motion": "Sr 40%, O 31%, Ga 29%"}, {"frequency_cm-1": 144, "symmetry": "A", "area_percent_of_strongest": 2, "kinetic_energy_and_motion": "Sr 43%, Ga 31%, O 26%"}, {"frequency_cm-1": 145, "symmetry": "B", "area_percent_of_strongest": 5, "kinetic_energy_and_motion": "Ga 44%, Sr 37%, O 20%"}, {"frequency_cm-1": 149, "symmetry": "A", "area_percent_of_strongest": 2, "kinetic_energy_and_motion": "Sr 42%, Ga 34%, O 24%"}, {"frequency_cm-1": 164, "symmetry": "B", "area_percent_of_strongest": 2, "kinetic_energy_and_motion": "Sr 66%, Ga 26%"}, {"frequency_cm-1": 168, "symmetry": "A", "area_percent_of_strongest": 7, "kinetic_energy_and_motion": "Ga 49%, O 45%"}, {"frequency_cm-1": 175, "symmetry": "B", "area_percent_of_strongest": 3, "kinetic_energy_and_motion": "O 42%, Ga 39%, Sr 19%"}, {"frequency_cm-1": 180, "symmetry": "A", "area_percent_of_strongest": 8, "kinetic_energy_and_motion": "Ga 54%, O 40%"}, {"frequency_cm-1": 181, "symmetry": "B", "area_percent_of_strongest": 2, "kinetic_energy_and_motion": "Ga 43%, O 32%, Sr 25%"}, {"frequency_cm-1": 186, "symmetry": "B", "area_percent_of_strongest": 1, "kinetic_energy_and_motion": "Ga 39%, Sr 32%, O 29%"}, {"frequency_cm-1": 187, "symmetry": "A", "area_percent_of_strongest": 5, "kinetic_energy_and_motion": "O 57%, Ga 28%, Sr 16%"}, {"frequency_cm-1": 191, "symmetry": "A", "area_percent_of_strongest": 4, "kinetic_energy_and_motion": "O 57%, Ga 28%, Sr 15%"}, {"frequency_cm-1": 192, "symmetry": "B", "area_percent_of_strongest": 2, "kinetic_energy_and_motion": "O 45%, Ga 42%"}, {"frequency_cm-1": 202, "symmetry": "B", "area_percent_of_strongest": 2, "kinetic_energy_and_motion": "O 57%, Ga 32%"}, {"frequency_cm-1": 214, "symmetry": "B", "area_percent_of_strongest": 2, "kinetic_energy_and_motion": "O 54%, Ga 38%"}, {"frequency_cm-1": 224, "symmetry": "B", "area_percent_of_strongest": 1, "kinetic_energy_and_motion": "O 57%, Ga 32%"}, {"frequency_cm-1": 228, "symmetry": "A", "area_percent_of_strongest": "<1", "kinetic_energy_and_motion": "Ga 57%, O 30%"}, {"frequency_cm-1": 240, "symmetry": "A", "area_percent_of_strongest": 2, "kinetic_energy_and_motion": "Ga 50%, O 45%"}, {"frequency_cm-1": 245, "symmetry": "A", "area_percent_of_strongest": 4, "kinetic_energy_and_motion": "O 56%, Ga 41%"}, {"frequency_cm-1": 247, "symmetry": "B", "area_percent_of_strongest": 3, "kinetic_energy_and_motion": "O 53%, Ga 45%"}, {"frequency_cm-1": 255, "symmetry": "B", "area_percent_of_strongest": 2, "kinetic_energy_and_motion": "Ga 49%, O 48%"}, {"frequency_cm-1": 259, "symmetry": "A", "area_percent_of_strongest": 4, "kinetic_energy_and_motion": "Ga 49%, O 48%"}, {"frequency_cm-1": 263, "symmetry": "B", "area_percent_of_strongest": 1, "kinetic_energy_and_motion": "Ga 75%, O 23%"}, {"frequency_cm-1": 264, "symmetry": "A", "area_percent_of_strongest": 3, "kinetic_energy_and_motion": "Ga 61%, O 35%"}, {"frequency_cm-1": 269, "symmetry": "B", "area_percent_of_strongest": 2, "kinetic_energy_and_motion": "Ga 50%, O 48%"}, {"frequency_cm-1": 271, "symmetry": "A", "area_percent_of_strongest": 2, "kinetic_energy_and_motion": "O 66%, Ga 32%"}, {"frequency_cm-1": 278, "symmetry": "A", "area_percent_of_strongest": 4, "kinetic_energy_and_motion": "O 48%, Ga 48%"}, {"frequency_cm-1": 284, "symmetry": "B", "area_percent_of_strongest": "<1", "kinetic_energy_and_motion": "O 62%, Ga 38%"}, {"frequency_cm-1": 304, "symmetry": "A", "area_percent_of_strongest": 7, "kinetic_energy_and_motion": "O 76%, Ga 23%"}, {"frequency_cm-1": 307, "symmetry": "B", "area_percent_of_strongest": 3, "kinetic_energy_and_motion": "O 68%, Ga 28%"}, {"frequency_cm-1": 310, "symmetry": "A", "area_percent_of_strongest": 6, "kinetic_energy_and_motion": "O 73%, Ga 24%"}, {"frequency_cm-1": 326, "symmetry": "B", "area_percent_of_strongest": 2, "kinetic_energy_and_motion": "O 82%, Ga 17%"}, {"frequency_cm-1": 344, "symmetry": "B", "area_percent_of_strongest": 1, "kinetic_energy_and_motion": "O 77%, Ga 21%"}, {"frequency_cm-1": 355, "symmetry": "A", "area_percent_of_strongest": 2, "kinetic_energy_and_motion": "O 87%"}, {"frequency_cm-1": 436, "symmetry": "A", "area_percent_of_strongest": 70, "kinetic_energy_and_motion": "O 81%, Ga 19%"}, {"frequency_cm-1": 439, "symmetry": "B", "area_percent_of_strongest": 4, "kinetic_energy_and_motion": "O 85%"}, {"frequency_cm-1": 444, "symmetry": "B", "area_percent_of_strongest": 10, "kinetic_energy_and_motion": "O 74%, Ga 26%"}, {"frequency_cm-1": 446, "symmetry": "A", "area_percent_of_strongest": 33, "kinetic_energy_and_motion": "O 78%, Ga 22%"}, {"frequency_cm-1": 455, "symmetry": "A", "area_percent_of_strongest": 7, "kinetic_energy_and_motion": "O 72%, Ga 28%"}, {"frequency_cm-1": 456, "symmetry": "B", "area_percent_of_strongest": 17, "kinetic_energy_and_motion": "O 81%, Ga 18%"}, {"frequency_cm-1": 473, "symmetry": "B", "area_percent_of_strongest": 1, "kinetic_energy_and_motion": "O 87%; stretches Ga–O"}, {"frequency_cm-1": 487, "symmetry": "A", "area_percent_of_strongest": 100, "kinetic_energy_and_motion": "O 87%; stretches Ga–O"}, {"frequency_cm-1": 506, "symmetry": "B", "area_percent_of_strongest": 8, "kinetic_energy_and_motion": "O 75%, Ga 25%; stretches Ga–O"}, {"frequency_cm-1": 508, "symmetry": "A", "area_percent_of_strongest": 27, "kinetic_energy_and_motion": "O 80%, Ga 20%; stretches Ga–O"}, {"frequency_cm-1": 515, "symmetry": "A", "area_percent_of_strongest": 10, "kinetic_energy_and_motion": "O 76%, Ga 24%; stretches Ga–O"}, {"frequency_cm-1": 519, "symmetry": "A", "area_percent_of_strongest": 15, "kinetic_energy_and_motion": "O 79%, Ga 21%; stretches Ga–O"}, {"frequency_cm-1": 525, "symmetry": "B", "area_percent_of_strongest": "<1", "kinetic_energy_and_motion": "O 82%, Ga 18%; stretches Ga–O"}, {"frequency_cm-1": 532, "symmetry": "B", "area_percent_of_strongest": 1, "kinetic_energy_and_motion": "O 76%, Ga 24%; stretches Ga–O"}, {"frequency_cm-1": 557, "symmetry": "A", "area_percent_of_strongest": 1, "kinetic_energy_and_motion": "O 79%, Ga 21%; stretches Ga–O"}, {"frequency_cm-1": 572, "symmetry": "B", "area_percent_of_strongest": 2, "kinetic_energy_and_motion": "O 79%, Ga 21%; stretches Ga–O"}, {"frequency_cm-1": 642, "symmetry": "A", "area_percent_of_strongest": 3, "kinetic_energy_and_motion": "O 90%; stretches Ga–O"}, {"frequency_cm-1": 645, "symmetry": "B", "area_percent_of_strongest": 2, "kinetic_energy_and_motion": "O 89%; stretches Ga–O"}, {"frequency_cm-1": 657, "symmetry": "A", "area_percent_of_strongest": 3, "kinetic_energy_and_motion": "O 89%; stretches Ga–O"}, {"frequency_cm-1": 662, "symmetry": "B", "area_percent_of_strongest": 2, "kinetic_energy_and_motion": "O 90%; stretches Ga–O"}, {"frequency_cm-1": 672, "symmetry": "A", "area_percent_of_strongest": 2, "kinetic_energy_and_motion": "O 91%; stretches Ga–O"}, {"frequency_cm-1": 673, "symmetry": "B", "area_percent_of_strongest": 1, "kinetic_energy_and_motion": "O 91%; stretches Ga–O"}, {"frequency_cm-1": 677, "symmetry": "A", "area_percent_of_strongest": 2, "kinetic_energy_and_motion": "O 90%; stretches Ga–O"}, {"frequency_cm-1": 695, "symmetry": "B", "area_percent_of_strongest": 2, "kinetic_energy_and_motion": "O 90%; stretches Ga–O"}, {"frequency_cm-1": 703, "symmetry": "A", "area_percent_of_strongest": "<1", "kinetic_energy_and_motion": "O 89%; stretches Ga–O"}, {"frequency_cm-1": 743, "symmetry": "B", "area_percent_of_strongest": "<1", "kinetic_energy_and_motion": "O 93%; stretches Ga–O"}, {"frequency_cm-1": 744, "symmetry": "A", "area_percent_of_strongest": "<1", "kinetic_energy_and_motion": "O 96%; stretches Ga–O"}, {"frequency_cm-1": 752, "symmetry": "B", "area_percent_of_strongest": "<1", "kinetic_energy_and_motion": "O 92%; stretches Ga–O"}, {"frequency_cm-1": 763, "symmetry": "B", "area_percent_of_strongest": "<1", "kinetic_energy_and_motion": "O 92%; stretches Ga–O"}, {"frequency_cm-1": 771, "symmetry": "A", "area_percent_of_strongest": "<1", "kinetic_energy_and_motion": "O 94%; stretches Ga–O"}, {"frequency_cm-1": 788, "symmetry": "B", "area_percent_of_strongest": "<1", "kinetic_energy_and_motion": "O 96%; stretches Ga–O"}, {"frequency_cm-1": 790, "symmetry": "A", "area_percent_of_strongest": "<1", "kinetic_energy_and_motion": "O 95%; stretches Ga–O"}], "optical_modes_by_where_symmetry_allows_them": {"Raman and infrared": "41A + 40B"}, "mean_electronic_permittivity": 3.17}, "structure": {"cell": {"a": 5.316, "b": 8.984, "c": 8.496, "beta": 93.77}, "sites": [["Sr", "2a", 0.1964, 0, 0.0361], ["Sr", "2a", 0.2459, 0.008, 0.49], ["Ga", "2a", 0.1927, 0.6756, 0.3242], ["Ga", "2a", 0.2239, 0.6726, 0.7159], ["Ga", "2a", 0.2694, 0.3449, 0.2024], ["Ga", "2a", 0.2942, 0.333, 0.8094], ["O", "2a", 0.0627, 0.7931, 0.852], ["O", "2a", 0.0894, 0.4841, 0.7298], ["O", "2a", 0.0961, 0.7361, 0.5201], ["O", "2a", 0.1165, 0.1568, 0.7898], ["O", "2a", 0.3419, 0.4925, 0.3469], ["O", "2a", 0.3694, 0.4075, 0.0103], ["O", "2a", 0.3944, 0.8293, 0.2699], ["O", "2a", 0.4293, 0.1685, 0.2643]], "relaxed_in": "r²SCAN", "starting_structure": "a guess, made by putting other elements into another crystal's structure, and relaxing or resizing it with learned potentials"}, "ground_state": {"method": "r²SCAN", "program": "dft", "energy_above_hull_meV_per_atom": 7, "magnetic_order": "none"}, "notes_on_the_results": {"notes": ["The line at 436 cm⁻¹ is 70% as strong as the strongest, so the calculation's error could make them change places.", "In the vibration at 487 cm⁻¹, with the largest move of an atom taken as 0.1 Å, the first-order changes of length include −0.04 to +0.07 Å for Ga–O (1.83 to 1.86 Å long, and changing most at 1.86) and −0.08 to +0.02 Å for Sr–O (2.50 to 3.00 Å long, and changing most at 2.50).", "For the three strongest lines, the sites with at least 15% of the kinetic energy are: O1 (29%), O8 (25%) and O5 (19%) in the A line at 487 cm⁻¹; O3 (36%) and O6 (26%) in the A line at 436 cm⁻¹; O7 (50%) in the A line at 446 cm⁻¹. An element's sites are numbered in the structure's order.", "Polar modes are given at their transverse frequencies, with only the Raman area that is scattered within about 15 cm⁻¹ of those. Their longitudinal and oblique waves scatter at other frequencies, up to 801 cm⁻¹, and are left out of the lines, the total and the shares.", "The remaining notes are on the crystal's structure and ground state.", "The crystal lies 7 meV per atom above another structure of this formula, one from the Materials Project in space group P2_1/c."]}, "run_times": {"this_property": ["r²SCAN DFPT Γ-point phonons, permittivity and Born charges with their ground state (28 atoms, 24 k-points, further k-points of its own for the field's response): 6.7 min on 16 vCPUs (Intel Xeon).", "r²SCAN DFPT Raman tensors and χ⁽²⁾ with their ground state (28 atoms, 12 k-points, 45-point k-mesh for the density and further k-points of its own for the field's response): 8.1 min on 16 vCPUs (Intel Xeon).", "Together these used 4.0 vCPU-hours."]}}